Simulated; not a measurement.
{"title": "On β-ZrF₄(-111), SiBr₄ hands one Br to one Zr atom, and leaves with one of the surface's halogen atoms", "sort": "barrier of a ligand exchange", "process": "A model of a step in thermal atomic layer etching. Materials and reagents are varied systematically, so this pair needn't be a known or workable etch.", "equation": "F* + SiBr₄ → Br* + SiFBr₃", "notation": "A star marks what is bound to the surface. Each gas is the one written molecule, though some would condense or form dimers, as those of Al and Ga do strongly.", "surface": "β-ZrF₄(-111). The reacting atom is one of the top Zr atoms, chosen for its low coordination. It starts with 6 F as neighbours, of which 1 F is terminal. Only paths that hand the ligand to that atom were searched.", "series": [{"series": "On fluorides and fluorinated surfaces, SiBr₄ hands one Br to a metal atom, and leaves with one of the surface's halogen atoms", "what_changes": "the surface", "here": "β-ZrF₄(-111)"}, {"series": "On surfaces of ZrF₄, SiBr₄ hands one Br to a metal atom, and leaves with one of the surface's halogen atoms", "what_changes": "the face or the site", "here": "β-ZrF₄(-111)"}, {"series": "On β-ZrF₄(-111), a reagent hands one Br to one Zr atom, and leaves with one of the surface's halogen atoms", "what_changes": "the reagent", "here": "SiBr₄"}, {"series": "On β-ZrF₄(-111), SiL₄ hands one L to one Zr atom, and leaves with one of the surface's halogen atoms", "what_changes": "the ligand L", "here": "Br"}], "method": {"slab": "The slab was cut from the crystal, at r²SCAN+rVV10's lattice, as a stoichiometric and nonpolar one whose ending the learned potential PET-MAD chose. Both its sides were relaxed in r²SCAN+rVV10 before its lowest atoms were held. For this record DFT relaxed all but the 40 held atoms of the slab's 135 (Zr₂₇F₁₀₈), in a periodic cell of 12.59 by 15.35 Å at 112° (1.80 nm²) that is 27.5 Å high.", "dft": "Plane-wave PAW DFT, with a cutoff of 570 eV (around which the plane waves fade out), the Γ point alone, Gaussian smearing of 0.02 eV and a dipole correction. Each gas is one molecule in a box, at the same cutoff. Structures were converged on r²SCAN+rVV10's own forces, to 0.03 eV/Å unless a doubt says otherwise, by our optimiser, in which a learned potential only chooses the next point. Each energy is then a single point with a search for lower electronic states, magnetic ones included. The values in HSE06-D3(BJ), rev-vdW-DF2, RPBE and ωB97M-V are such single points on r²SCAN+rVV10's structures, and not those methods' own minima or saddles. RPBE has no dispersion term, so can put a state that dispersion binds, as it does a large adsorbed molecule, far too high.", "search": "Paths were searched with the potential PET-MAD (PET-MAD-S 1.6, learned from r²SCAN without spin), with D3(BJ) added. From 60 choices of reacting atoms it relaxed 224 poses with the bonds half made, tried to climb from 34 of them to saddles, and drove the bonds from 20 other starts, and found 47 paths, repeats included. The choices were of these sorts: Si goes to a terminal F of the same Zr atom; Si goes to a terminal F that isn't bonded to that Zr atom; Si goes to a bridging F of the same Zr atom. 3 of the lowest paths were then tried in DFT. The record gives one that runs downhill from the gas if there is one, and otherwise the lowest, preferring those without side reactions. Each saddle has a negative curvature in DFT, and was followed down on both sides. A lower path, or another reaction altogether, may exist. Any barrier between the gas and the path's start wasn't searched for in DFT. Where a path's products lie above its saddle, it was ranked mostly by their energy in the potential. The potential also searched for deeper bound states, from about 30 starts in which the ligand had already passed. By the potential, none was deep enough for its rise to the products to exceed the path's largest.", "zero_point_terms": "They are harmonic, from the vibrations of 12 atoms at and around the reacting bonds, with all the others held.", "warnings": "The optimiser's points go through the program's interface for dynamics, which can warn of a trajectory's energy whenever the search jumps to an unrelated structure. A real change of electronic state at a given structure shows against its single point, and is then listed as a doubt."}, "known_errors": ["This sort missed our check against the temperatures at which chlorosilanes begin to exchange Cl for F on fluoride powders, which tests only an order. Over 14 cases, the path's highest point over the free reagent in r²SCAN+rVV10 put 16 of 22 like pairs (73%) in the measured order, where the mark was 75% and chance gives 50%. No other reagent or sort of surface was tested. Si(CH₃)₄, which doesn't react, lay above SiCl₄ on 5 of the 5 fluorides that have both values, where the mark was 5 of 6. No single step's measured barrier was found.", "A search with twice the effort and another seed led DFT to a highest saddle or a product over 0.1 eV lower in 8 of 28 repeated cases (by up to 1.19 eV), and to another sort of outcome in 3. On bare oxides alone, it found a lower one in 4 of 7. A finer k-mesh changed 14 cases' energies by 0.003 eV on average (0.4% of their mean size), and by at most 0.01.", "Molecules and crystals passed our check of the changes between like cases, against measured or tabulated enthalpies, which include the vibrations that these energies lack. r²SCAN+rVV10's mean errors, with their shares of the enthalpies' mean size, were 0.17 eV (5%) for 19 sublimations of halides, 0.10 eV (9%) for 13 gaseous dimers and adducts, 0.31 eV (33%) for 9 gas reactions that each exchange two to four F for Cl (half of it from InF₃ alone) and 0.33 eV (35%) for 4 reactions that form gaseous acetylacetonates. In the first two groups its values mostly lie above the enthalpies. On r²SCAN+rVV10's structures the four shares were 4, 8, 50 and 52% in HSE06-D3(BJ); 11, 10, 39 and 46% in rev-vdW-DF2; 43, 42, 41 and 53% in RPBE; 4, 5, 35 and 24% in ωB97M-V.", "Energies are electronic ones, extrapolated to no smearing, with no zero-point, thermal or entropy terms and no spin–orbit coupling. They hold for this slab and coverage, and the slab's size wasn't varied for this case."], "reacting_bonds": {"site_and_mechanism": "Si goes to a terminal F of the same Zr atom", "bonds_to_form": ["Br138–Zr17", "Si136–F112"], "bonds_to_break": ["Si136–Br138"], "bonds_free_to_break_or_stay": ["F112–Zr17"]}, "outcome": "One saddle was found on the path.", "values": [{"quantity": "barrier", "definition": "The energy of the saddle less that of the adsorbed complex. The path itself starts 0.11 eV above the latter, and no barrier between those two was calculated.", "eV": {"r²SCAN+rVV10": 0.87, "HSE06-D3(BJ)": 1.01, "rev-vdW-DF2": 0.93, "RPBE": 1.0, "ωB97M-V": 0.96}, "agreement": "The slab's 4 methods with dispersion span 0.14 eV, or 16% of r²SCAN+rVV10's value.", "zero_point_term_to_add_eV": {"r²SCAN+rVV10": 0.01}}, {"quantity": "saddle's energy from the gas", "definition": "The energy of the saddle less that of the reactants apart. It's negative where the saddle lies below the gas's level.", "eV": {"r²SCAN+rVV10": 0.36, "HSE06-D3(BJ)": 0.36, "rev-vdW-DF2": 0.54, "RPBE": 1.4, "ωB97M-V": 0.42}, "agreement": "The slab's 4 methods with dispersion agree on the sign, and span 0.18 eV, or 50% of r²SCAN+rVV10's value. RPBE, without dispersion, has the same sign as r²SCAN+rVV10.", "zero_point_term_to_add_eV": {"r²SCAN+rVV10": 0.02}}, {"quantity": "reverse barrier", "definition": "The energy of the saddle less that of the path's end.", "eV": {"r²SCAN+rVV10": 1.2, "HSE06-D3(BJ)": 1.25, "rev-vdW-DF2": 1.13, "RPBE": 1.12, "ωB97M-V": 1.21}, "agreement": "The slab's 4 methods with dispersion span 0.12 eV, or 10% of r²SCAN+rVV10's value.", "zero_point_term_to_add_eV": {"r²SCAN+rVV10": 0.0}}, {"quantity": "largest rise", "definition": "Each method's own largest rise from one state to a later one, between the reactants and the products, among the states that it calculated. In r²SCAN+rVV10 it's from the adsorbed complex to the saddle.", "eV": {"r²SCAN+rVV10": 0.87, "HSE06-D3(BJ)": 1.01, "rev-vdW-DF2": 0.93, "RPBE": 1.4, "ωB97M-V": 0.96}, "agreement": "The slab's 4 methods with dispersion span 0.14 eV, or 16% of r²SCAN+rVV10's value.", "zero_point_term_to_add_eV": {"r²SCAN+rVV10": 0.01}}, {"quantity": "adsorption energy", "definition": "The energy of the adsorbed complex less that of the reactants apart. It's negative where the gas binds, before it reacts. Only places near the reacting sites were searched.", "eV": {"r²SCAN+rVV10": -0.51, "HSE06-D3(BJ)": -0.65, "rev-vdW-DF2": -0.4, "RPBE": 0.4, "ωB97M-V": -0.54}, "agreement": "The slab's 4 methods with dispersion agree on the sign, and span 0.25 eV, or 49% of r²SCAN+rVV10's value. RPBE, without dispersion, has the opposite sign to r²SCAN+rVV10.", "zero_point_term_to_add_eV": {"r²SCAN+rVV10": 0.01}}, {"quantity": "reaction energy", "definition": "The energy of the products apart less that of the reactants apart. It's negative where the step releases energy. The surface after was relaxed from this path's end, and may not be in its lowest form.", "eV": {"r²SCAN+rVV10": -0.28, "HSE06-D3(BJ)": -0.24, "rev-vdW-DF2": -0.18, "RPBE": -0.08, "ωB97M-V": -0.23}, "agreement": "The slab's 4 methods with dispersion agree on the sign, and span 0.10 eV, or 36% of r²SCAN+rVV10's value. RPBE, without dispersion, has the same sign as r²SCAN+rVV10.", "zero_point_term_to_add_eV": {"r²SCAN+rVV10": 0.02}}, {"quantity": "reaction energy before anything leaves", "definition": "The energy of the path's end less that of the reactants apart.", "eV": {"r²SCAN+rVV10": -0.84, "HSE06-D3(BJ)": -0.9, "rev-vdW-DF2": -0.59, "RPBE": 0.28, "ωB97M-V": -0.79}, "agreement": "The slab's 4 methods with dispersion agree on the sign, and span 0.31 eV, or 37% of r²SCAN+rVV10's value. RPBE, without dispersion, has the opposite sign to r²SCAN+rVV10.", "zero_point_term_to_add_eV": {"r²SCAN+rVV10": 0.02}}, {"quantity": "desorption energy of what leaves", "definition": "The energy of the products apart less that of the path's end. It includes the surface's relaxation afterwards, and no barrier to it was searched for.", "eV": {"r²SCAN+rVV10": 0.55, "HSE06-D3(BJ)": 0.66, "rev-vdW-DF2": 0.41, "RPBE": -0.37, "ωB97M-V": 0.56}, "agreement": "The slab's 4 methods with dispersion agree on the sign, and span 0.25 eV, or 45% of r²SCAN+rVV10's value. RPBE, without dispersion, has the opposite sign to r²SCAN+rVV10.", "zero_point_term_to_add_eV": {"r²SCAN+rVV10": -0.01}}], "rate_constants": {"about": "log₁₀ of rates in s⁻¹ over one saddle at one site, by harmonic transition-state theory. Each takes its method's energies, and r²SCAN+rVV10's quantum vibrations of the atoms that the zero-point terms cover, with those under 50 cm⁻¹ raised to that. The spread is that of the methods with dispersion. It isn't the whole error, since tunnelling, other paths, anharmonic motion and the other atoms' entropy are left out. None is given where a barrier is too low for the theory, or from a molecule that the method binds by under 3kT. They haven't been checked against measurements, and aren't rates of growth or etching.", "tables": [{"of": "From the gas over the saddle. It's for a free site and an ideal gas at 1 Torr, and holds while adsorbed molecules mostly desorb again. None is given where they would mostly fill the site.", "rates": [{"celsius": 150, "log10_per_second": {"r²SCAN+rVV10": -5.5, "HSE06-D3(BJ)": -5.5, "rev-vdW-DF2": -7.7, "RPBE": -18.0, "ωB97M-V": -6.2}, "spread_in_decades": 2.2}, {"celsius": 250, "log10_per_second": {"r²SCAN+rVV10": -4.5, "HSE06-D3(BJ)": -4.5, "rev-vdW-DF2": -6.3, "RPBE": -14.6, "ωB97M-V": -5.1}, "spread_in_decades": 1.8}, {"celsius": 350, "log10_per_second": {"r²SCAN+rVV10": -3.8, "HSE06-D3(BJ)": -3.8, "rev-vdW-DF2": -5.3, "RPBE": -12.3, "ωB97M-V": -4.3}, "spread_in_decades": 1.5}]}, {"of": "From the adsorbed complex over the saddle. The molecule can desorb instead, so this doesn't rank gases by how readily they react.", "rates": [{"celsius": 150, "log10_per_second": {"r²SCAN+rVV10": 1.0, "HSE06-D3(BJ)": -0.6, "rev-vdW-DF2": 0.3, "RPBE": null, "ωB97M-V": -0.1}, "spread_in_decades": 1.6}, {"celsius": 250, "log10_per_second": {"r²SCAN+rVV10": 3.0, "HSE06-D3(BJ)": 1.7, "rev-vdW-DF2": 2.4, "RPBE": null, "ωB97M-V": 2.1}, "spread_in_decades": 1.3}, {"celsius": 350, "log10_per_second": {"r²SCAN+rVV10": 4.3, "HSE06-D3(BJ)": 3.2, "rev-vdW-DF2": 3.8, "RPBE": null, "ωB97M-V": 3.6}, "spread_in_decades": 1.1}]}, {"of": "Backwards from the path's end over the saddle. The molecule can desorb instead, so this doesn't rank gases by how readily they react.", "rates": [{"celsius": 150, "log10_per_second": {"r²SCAN+rVV10": -2.7, "HSE06-D3(BJ)": -3.4, "rev-vdW-DF2": -2.0, "RPBE": null, "ωB97M-V": -2.9}, "spread_in_decades": 1.4}, {"celsius": 250, "log10_per_second": {"r²SCAN+rVV10": 0.0, "HSE06-D3(BJ)": -0.6, "rev-vdW-DF2": 0.6, "RPBE": null, "ωB97M-V": -0.2}, "spread_in_decades": 1.2}, {"celsius": 350, "log10_per_second": {"r²SCAN+rVV10": 1.8, "HSE06-D3(BJ)": 1.3, "rev-vdW-DF2": 2.3, "RPBE": null, "ωB97M-V": 1.7}, "spread_in_decades": 1.0}]}]}, "states": {"about": "All of these are r²SCAN+rVV10's, unless a key names another method. An atom's number is its place in the cell, and a bonded neighbour is any atom within about 1.3 times the sum of the covalent radii, which at a saddle can be a mere contact. Energies count from the surface before the step, with any arriving gas far away. An imaginary wavenumber is from DFT's curvature along a direction that the optimiser's model gave, so its size is a lower limit. A slab's gap and edges are those of the whole thin slab at its k-points, surface states and underside included, so they aren't the material's own. Where a molecule has no bound empty level, its LUMO is a state of its box. The dipole is the whole cell's, and is positive where its positive end is on top.", "in_order": [{"state": "the surface before the step", "is": "a minimum", "lengths_Å": {"F112–Zr17": 1.88}, "bonded_neighbours_Å": {"Zr17": "F112 1.88, F49 1.99, F70 2.06, F61 2.09, F73 2.10, F77 2.11", "F112": "Zr17 1.88"}, "bader_charges_e": {"Zr17": 2.89, "F112": -0.66}, "gap_eV": {"r²SCAN+rVV10": 5.53, "HSE06-D3(BJ)": 7.03}, "band_edges_from_the_vacuum_eV": {"r²SCAN+rVV10": {"highest_filled": -10.1, "lowest_empty": -4.57}, "HSE06-D3(BJ)": {"highest_filled": -11.23, "lowest_empty": -4.21}}, "dipole_e_Å": 0.5}, {"state": "the arriving gas", "is": "a molecule of SiBr₄", "lengths_Å": {"Si136–Br138": 2.19}, "bonded_neighbours_Å": {"Si136": "Br139 2.19, Br138 2.19, Br137 2.19, Br140 2.19", "Br138": "Si136 2.19"}, "bader_charges_e": {"Si136": 2.72, "Br138": -0.68}, "homo_lumo_gap_eV": {"r²SCAN+rVV10": 5.37, "HSE06-D3(BJ)": 6.11}}, {"state": "the adsorbed complex", "is": "a minimum off the path, the lowest that was found with the gas whole, which may lie at another site", "energy_eV": -0.51, "lengths_Å": {"Si136–Br138": 2.21, "Br138–Zr15": 3.91, "Br138–F74": 3.16}, "bonded_neighbours_Å": {"Zr15": "8 F at 2.07 to 2.20", "F74": "Zr11 2.14, Zr15 2.17", "Si136": "Br140 2.18, Br139 2.19, Br137 2.19, Br138 2.21", "Br138": "Si136 2.21"}, "bader_charges_e": {"Zr15": 2.95, "F74": -0.75, "Si136": 2.72, "Br138": -0.67, "sum over the atoms from the gas": 0.06}, "gap_eV": {"r²SCAN+rVV10": 3.5, "HSE06-D3(BJ)": 4.4}, "dipole_e_Å": 0.71}, {"state": "the path's start", "is": "a minimum", "energy_eV": -0.41, "lengths_Å": {"Br138–Zr17": 4.98, "Si136–F112": 4.37, "Si136–Br138": 2.18, "F112–Zr17": 1.88}}, {"state": "the saddle", "is": "a saddle", "energy_eV": 0.36, "lengths_Å": {"Br138–Zr17": 2.69, "Si136–F112": 1.75, "Si136–Br138": 2.57, "F112–Zr17": 2.19}, "angles_deg": {"Si136–Br138–Zr17": 84, "F112–Zr17–Br138": 66, "Br138–Si136–F112": 75, "Zr17–F112–Si136": 127}, "imaginary_wavenumber_per_cm": 34, "bonded_neighbours_Å": {"Zr17": "F49 1.98, F77 2.06, F70 2.08, F73 2.10, F61 2.11, F112 2.19, Br138 2.69", "F112": "Si136 1.75, Zr17 2.19", "Si136": "F112 1.75, Br140 2.21, Br139 2.22, Br137 2.25, Br138 2.57", "Br138": "Si136 2.57, Zr17 2.69"}, "bader_charges_e": {"Zr17": 2.83, "F112": -0.86, "Si136": 2.74, "Br138": -0.54}, "gap_eV": {"r²SCAN+rVV10": 2.94, "HSE06-D3(BJ)": 3.88}, "dipole_e_Å": 0.54}, {"state": "the path's end", "is": "a minimum", "energy_eV": -0.84, "lengths_Å": {"Br138–Zr17": 2.49, "Si136–F112": 1.59, "Si136–Br138": 5.42, "F112–Zr17": 5.05}, "bonded_neighbours_Å": {"Zr17": "F49 1.99, F70 2.06, F61 2.08, F77 2.10, F73 2.10, Br138 2.49", "F112": "Si136 1.59", "Si136": "F112 1.59, Br137 2.17, Br139 2.17, Br140 2.19", "Br138": "Zr17 2.49"}, "bader_charges_e": {"Zr17": 2.76, "F112": -0.87, "Si136": 2.93, "Br138": -0.55}, "gap_eV": {"r²SCAN+rVV10": 3.59, "HSE06-D3(BJ)": 4.5}, "dipole_e_Å": 0.78}, {"state": "the surface after the step", "is": "a minimum", "lengths_Å": {"Br138–Zr17": 2.48}, "bonded_neighbours_Å": {"Zr17": "F49 1.99, F70 2.06, F61 2.09, F73 2.09, F77 2.11, Br138 2.48", "Br138": "Zr17 2.48"}, "bader_charges_e": {"Zr17": 2.76, "Br138": -0.54}, "gap_eV": {"r²SCAN+rVV10": 3.93, "HSE06-D3(BJ)": 4.86}, "band_edges_from_the_vacuum_eV": {"r²SCAN+rVV10": {"highest_filled": -8.46, "lowest_empty": -4.53}, "HSE06-D3(BJ)": {"highest_filled": -9.02, "lowest_empty": -4.16}}, "dipole_e_Å": 0.53}, {"state": "the leaving gas", "is": "a molecule of SiBr₃F", "lengths_Å": {"Si136–F112": 1.58}, "bonded_neighbours_Å": {"F112": "Si136 1.58", "Si136": "F112 1.58, Br140 2.18, Br139 2.18, Br137 2.18"}, "bader_charges_e": {"F112": -0.86, "Si136": 2.94}, "homo_lumo_gap_eV": {"r²SCAN+rVV10": 5.86, "HSE06-D3(BJ)": 6.57}}]}, "structures": {"about": "Positions in Å of the reacting groups and the atoms that hold them, with the vacuum along +z. The minima and saddles are r²SCAN+rVV10's. The slab is periodic in its plane, so two bonded atoms may be printed a cell apart.", "the path's start": "Zr17 1.15 2.69 14.74; F49 -0.49 1.56 14.66; F61 -0.09 4.35 14.44; F70 2.51 1.15 14.53; F73 2.72 4.03 14.41; F77 0.91 2.78 12.64; F112 1.18 2.87 16.61; Si136 4.79 4.26 18.66; Br137 6.00 6.06 18.46; Br138 2.69 4.77 19.00; Br139 4.98 3.08 16.79; Br140 5.52 3.03 20.32", "the saddle": "Zr17 1.12 2.67 14.80; F49 -0.56 1.63 14.71; F61 -0.10 4.34 14.39; F70 2.51 1.20 14.37; F73 2.72 3.97 14.42; F77 0.89 2.72 12.76; F112 1.32 1.35 16.54; Si136 1.99 1.76 18.10; Br137 2.19 2.85 20.06; Br138 1.04 3.95 17.17; Br139 4.08 1.68 17.35; Br140 1.20 -0.16 18.88", "the path's end": "Zr17 1.14 2.70 14.76; F49 -0.49 1.55 14.71; F61 -0.09 4.35 14.43; F70 2.46 1.14 14.52; F73 2.73 4.01 14.38; F77 0.90 2.76 12.68; F112 -1.85 -1.18 16.00; Si136 -1.24 -1.78 17.33; Br137 -2.68 -1.46 18.92; Br138 1.26 3.03 17.22; Br139 0.65 -0.78 17.73; Br140 -0.92 -3.92 16.95"}, "run_times": ["search for a molecule's low forms with the learned potential OrbMol-v2, 2 runs (5 atoms): 10 to 11 s each on 8 vCPUs (AMD EPYC, Intel Xeon).", "search for the step's paths with the learned potential PET-MAD and D3(BJ) (140 atoms): 6,662 s on 16 vCPUs (AMD EPYC).", "r²SCAN+rVV10 relaxation, with the learned potential PET-MAD choosing the steps, 10 runs (135 to 140 atoms): 45 to 421 s each on 16 vCPUs (AMD EPYC, Intel Xeon).", "r²SCAN+rVV10 single point, with a search for lower electronic states, 13 runs (135 to 140 atoms): 111 to 415 s each on 16 vCPUs (AMD EPYC, AMD EPYC 9755, Intel Xeon).", "r²SCAN+rVV10 relaxation of a molecule in the DFT code, with the learned potential PET-MAD choosing the steps, 3 runs (5 atoms): 20 to 26 s each on 8 vCPUs (AMD EPYC, Intel Xeon).", "r²SCAN+rVV10 single point of a molecule in the DFT code, with a search for lower electronic states, 5 runs (5 atoms): 22 to 41 s each on 8 vCPUs (AMD EPYC, Intel Xeon).", "r²SCAN+rVV10 search for saddles and their ends in the DFT code, with the learned potential PET-MAD choosing the steps (140 atoms): 862 s on 16 vCPUs (AMD EPYC).", "rev-vdW-DF2 single point of a molecule in the DFT code, with a search for lower electronic states, 4 runs (5 atoms): 20 to 42 s each on 8 vCPUs (AMD EPYC, Intel Xeon).", "RPBE single point of a molecule in the DFT code, with a search for lower electronic states, 4 runs (5 atoms): 10 to 19 s each on 8 vCPUs (AMD EPYC, Intel Xeon).", "HSE06-D3(BJ) single point of a molecule in the DFT code, with a search for lower electronic states, 2 runs (5 atoms): 25 to 27 s each on 8 vCPUs (AMD EPYC, Intel Xeon).", "ωB97M-V single point of a molecule in the DFT code, with a search for lower electronic states, 2 runs (5 atoms): 79 to 99 s each on 8 vCPUs (AMD EPYC, Intel Xeon).", "rev-vdW-DF2 single point, with a search for lower electronic states, 3 runs (135 atoms): 48 to 144 s each on 16 vCPUs (AMD EPYC, Intel Xeon).", "RPBE single point, with a search for lower electronic states, 3 runs (135 atoms): 36 to 66 s each on 16 vCPUs (AMD EPYC).", "HSE06-D3(BJ) single point, with a search for lower electronic states (135 atoms): 883 s on 16 vCPUs (Intel Xeon).", "ωB97M-V single point, with a search for lower electronic states (135 atoms): 2,100 s on 16 vCPUs (AMD EPYC).", "rev-vdW-DF2 single points on 4 structures in the DFT code, with a search for lower electronic states (140 atoms): 558 s on 16 vCPUs (Intel Xeon Platinum 8488C).", "RPBE single points on 4 structures in the DFT code, with a search for lower electronic states (140 atoms): 347 s on 16 vCPUs (AMD EPYC 9755).", "HSE06-D3(BJ) single points on 4 structures in the DFT code, with a search for lower electronic states (140 atoms): 93 s on one H100.", "ωB97M-V single points on 4 structures in the DFT code, with a search for lower electronic states (140 atoms): 250 s on one H100.", "r²SCAN+rVV10 force constants by finite differences in the DFT code, 5 runs (135 to 140 atoms): 932 to 1,840 s each on 16 vCPUs (AMD EPYC 9755, Intel Xeon, Intel Xeon 6975P-C).", "r²SCAN+rVV10 force constants by finite differences in the DFT code, 2 runs (5 atoms): 100 to 205 s each on 8 vCPUs (AMD EPYC, Intel Xeon).", "search for bound states with the learned potential PET-MAD and D3(BJ) (140 atoms): 629 s on 16 vCPUs (AMD EPYC).", "HSE06-D3(BJ) single point, with a search for lower electronic states (135 atoms): 21 s on one H200.", "ωB97M-V single point, with a search for lower electronic states, 2 runs (135 atoms): 58 to 62 s each on one H100.", "search for low forms with the learned potential PET-MAD and D3(BJ) (135 atoms): 1,763 s on 16 vCPUs (AMD EPYC).", "HSE06-D3(BJ) single point, with a search for lower electronic states (135 atoms): 20 s on one H100.", "r²SCAN+rVV10 relaxation of a molecule in the DFT code, with the learned potential OrbMol-v2 choosing the steps, 2 runs (5 atoms): 16 to 17 s each on 16 vCPUs (AMD EPYC).", "HSE06-D3(BJ) single point of a molecule in the DFT code, with a search for lower electronic states, 2 runs (5 atoms): 11 s each on one H200.", "ωB97M-V single point of a molecule in the DFT code, with a search for lower electronic states (5 atoms): 17 s on one H100.", "ωB97M-V single point of a molecule in the DFT code, with a search for lower electronic states (5 atoms): 17 s on one H200."]}